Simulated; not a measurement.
{"formula": "CuAu5Zn8", "space_group": "I-4", "property": "Mössbauer parameters", "of": {"nucleus": "197Au"}, "method": {"name": "r²SCAN", "program": "dft", "known_error": "Those of linear gold(I) were 11 to 38% too small, and those of square-planar gold(III) up to 1.9 mm/s off, most of all where the measured one is near zero."}, "notes": ["Spin–orbit coupling is left out, which can move the gradients at and beside Au. In our tests it moved some heavy elements' by next to nothing, and Bi's in Bi₂Se₃ by over half.", "The line was fitted to shifts from −1.47 to +2.45 mm/s, so one outside that range may be further off."], "caution": "Some of these results are doubtful; see the notes after them.", "structure": {"cell": {"a": 7.326, "c": 8.292}, "sites": [["Cu", "2a", 0, 0, 0], ["Au", "2c", 0, 0.5, 0.25], ["Au", "8g", 0.1268, 0.2219, 0.5794], ["Zn", "8g", 0.0921, 0.1606, 0.2507], ["Zn", "8g", 0.0733, 0.3221, 0.9064]], "relaxed_in": "r²SCAN", "starting_structure": "a calculated one from the Alexandria database"}, "values": {"sites": {"Au1": {"isomer_shift_mm_per_s": null, "quadrupole_splitting_mm_per_s": 0.71, "Vzz_1e21_V_per_m2": 6.69, "asymmetry": 0, "Vzz_axis": "along c"}, "Au2": {"isomer_shift_mm_per_s": null, "quadrupole_splitting_mm_per_s": 0.99, "Vzz_1e21_V_per_m2": 8.97, "asymmetry": 0.5, "Vzz_axis": "at 52° to its shortest bond (to Zn)"}}}, "ground_state": {"method": "r²SCAN", "program": "dft", "energy_above_hull_meV_per_atom": 94, "magnetic_order": "none"}, "notes_on_the_results": {"notes": ["The parameters are for atoms at rest. Velocities are for the γ ray of 77.3 keV. The splitting has the sign of eQVzz, for the ground level's tabulated quadrupole moment Q of +547 mb (Stone, IAEA, INDC(NDS)-0833, 2021). A site's number counts its element's sites in the structure's order.", "At Au1 the isomer shift comes out as +4.29 mm/s.", "At Au1, a coarser mesh of k-points changes the quadrupole splitting by 0.04 mm/s.", "At Au2 the isomer shift comes out as +2.94 mm/s.", "By Löwdin's projections in the DFT code, Au1's d orbitals hold 9.82 electrons, and dxy + dx²−y² − (dxz + dyz)/2 − dz² is −0.05, with z along the axis of Vzz; Au2's d orbitals hold 9.78 electrons, and dxy + dx²−y² − (dxz + dyz)/2 − dz² is −0.02, with z along the axis of Vzz. These counts move charge from anions to cations, so they compare only between sites with like neighbours, and to about 0.03 electron. A positive imbalance makes Vzz more positive, but uneven p orbitals, which aren't counted, often outweigh it.", "The isomer shift is against a source in Pt, from the density at the nucleus by a straight line that is fitted to the measured shifts of 12 sites. It misses those by nearly a fifth of their range, so the shift isn't given as a value.", "The remaining notes are on the crystal's structure and ground state.", "The crystal's relaxation moved far from the starting structure."]}, "run_times": {"this_property": ["r²SCAN single point with electric field gradients (14 atoms, 864 k-points): 2.5 min on 4 vCPUs (Intel Xeon).", "r²SCAN single point with electric field gradients on a coarser k-mesh as a check (14 atoms, 384 k-points): 78 s on 4 vCPUs (Intel Xeon).", "r²SCAN single point (14 atoms, 384 k-points): 38 s on 16 vCPUs (Intel Xeon).", "Together these used 25 vCPU-minutes."]}}